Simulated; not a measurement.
{"formula": "NbI5", "space_group": "P-1", "property": "relaxed structure and ground state", "method": {"name": "r²SCAN", "program": "VASP 6.6.1", "in_general": "The crystal is relaxed with density functional theory in VASP, a plane-wave PAW code, using r²SCAN, a meta-GGA functional, with spin. DFT starts from a learned potential's guess (PET-MAD or PET-OMat) where that lies near the starting structure, and from the starting structure too where the guess goes far. A few collinear magnetic orders are tried wherever a moment survives, and the relaxation keeps the starting symmetry unless such an order lowers it. All this is at 0 K, for perfectly ordered crystals, without zero-point energy, spin–orbit coupling, a Hubbard U or long-range dispersion forces. VASP gives the energies, forces and stresses, and our own optimiser moves the atoms and the cell, with the stress corrected for the finite cutoff.", "caveats": ["Spin–orbit coupling, which is left out, may narrow this gap. In our tests on 207 iodides, pooled over methods from PBE and r²SCAN to hybrids and G₀W₀, it took 0.2 eV off the gap in the median, and up to 0.5."]}, "values": {"volume_Å3_per_atom": 41.86, "density_g_per_cm3": 4.81, "formation_energy_eV_per_atom": -0.547, "cohesive_energy_eV_per_atom": 2.65, "band_gap_eV": 1.02, "least_direct_gap_eV": 1.13, "magnetic_order": "none"}, "structure": {"cell": {"a": 7.263, "b": 7.844, "c": 10.595, "alpha": 109.22, "beta": 91.12, "gamma": 116.05}, "sites": [["Nb", "2i", 0.1048, 0.2206, 0.2223], ["I", "2i", 0.0754, 0.8171, 0.5658], ["I", "2i", 0.1228, 0.618, 0.8496], ["I", "2i", 0.2374, 0.1825, 0.956], ["I", "2i", 0.3088, 0.0098, 0.2504], ["I", "2i", 0.4476, 0.5799, 0.3311]], "relaxed_in": "r²SCAN", "starting_structure": "a measured one from the Crystallography Open Database", "before_relaxation": {"space_group": "P-1", "cell": {"a": 6.977, "b": 7.591, "c": 10.322, "alpha": 109.07, "beta": 90.93, "gamma": 116.17}, "sites": [["Nb", "2i", 0.1066, 0.2243, 0.2242], ["I", "2i", 0.0781, 0.8134, 0.5585], ["I", "2i", 0.1271, 0.6116, 0.8508], ["I", "2i", 0.2483, 0.1893, 0.9545], ["I", "2i", 0.3154, 0.0051, 0.2512], ["I", "2i", 0.4618, 0.5921, 0.3364]]}}, "measured": ["Measured at an unlisted temperature: a = 6.977 Å, b = 7.591 Å, c = 10.322 Å, α = 109.07°, β = 90.93° and γ = 116.17° (Zeitschrift für Naturforschung B 35, 12, 1980; COD 7221145). The relaxed volume is 10.3% larger. In the measured cell, the relaxed fractional coordinates put every atom within 0.10 Å of its measured place."], "notes_on_the_results": {"notes": ["Relaxed NbI₅: space group P-1, 12 atoms in the primitive cell, 41.86 Å³ per atom, 4.81 g/cm³", "Neighbours: Nb has 6 I at 2.66 to 2.96 Å [NbI₆ octahedron, uneven bonds, angles 79 to 103°]. I1 has 1 Nb at 2.66 Å. I2 has 1 Nb at 2.71 Å. I3 has 2 Nb at 2.95 and 2.96 Å (101° apart). I4 has 1 Nb at 2.73 Å. I5 has 1 Nb at 2.66 Å.", "The strongest bonds, judged by their lengths, form separate Nb₂I₁₀ groups, and the shortest contact between those is I–I at 4.09 Å.", "Formation energy: −0.547 eV per atom, from bcc Nb (space group Im-3m) and solid I₂ (space group Cmce).", "Magnetism: no moments survive from a start with parallel spins.", "Band gap (r²SCAN): 1.02 eV, indirect, from a point near k = (0.14, −0.14, 0.03) to a point near k = (0.37, 0.15, −0.39). The least direct gap is 1.13 eV, at a point near k = (0.2, −0.13, 0.03). Spin–orbit coupling, which is left out, may narrow this gap. In our tests on 207 iodides, pooled over methods from PBE and r²SCAN to hybrids and G₀W₀, it took 0.2 eV off the gap in the median, and up to 0.5. Here k is in the reciprocal axes of the conventional cell."]}, "run_times": {"this_calculation": ["VASP, r²SCAN single point (12 atoms, 12 k-points, spin-polarised, light settings): 3.6 min on 4 vCPUs (AMD EPYC).", "The learned potential PET-OMat, finite-difference Hessian to precondition DFT's relaxation, 2 runs (12 atoms): 13 s each on 4 vCPUs (AMD EPYC).", "VASP, r²SCAN relaxation, 2 runs (12 atoms): 8.6 min (48 k-points, 3 steps) and 13 min (12 k-points, 6 steps) on 16 vCPUs (AMD EPYC).", "VASP, r²SCAN single point with band energies (12 atoms, 24 k-points, bands at 165 k-points): 8.9 min on 16 vCPUs (AMD EPYC).", "Together these used 8.3 vCPU-hours."]}}